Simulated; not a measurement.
{"material": "amorphous In₁₅Sb₅Se₈₀", "family": "infrared chalcogenide glasses", "design": {"base": "Se", "second": "Sb", "second_percent": 5, "third": "In", "third_percent": 15, "fourth": null, "fourth_percent": 0}, "nominal_atomic_percent": {"In": 15.0, "Sb": 5.0, "Se": 80.0}, "method": "A learned potential (a NEP) made 4 melts of about 100 atoms at 1400 K. The DFT code then cooled them on r²SCAN+rVV10's own forces, from 1200 to 300 K at 14 K/ps under 0.3 GPa, at Γ, with large-core PAW datasets, a cutoff of 300 eV, a smearing of 0.15 eV, steps of 10 fs and a loose convergence of the electrons. It then relaxed the atoms and the volume at 0 K, with its usual datasets. The load was chosen to bring six trial glasses near their measured densities when a learned potential cooled them. So fast a quench leaves more disorder than a real glass has, and the composition may really crystallise or unmix. The DFT code calculated the cells in r²SCAN+rVV10 at Γ, without spin. A cell counts as relaxed if no force is over 0.15 eV/Å. A learned potential proposes how the ions follow a strain or a field, and directions in which it slides are pinned. That can leave one cell's modulus a fifth too high. The moduli are Voigt's averages, an upper bound. Neighbours are counted within 0.4 Å of the sum of their covalent radii but not across four-membered rings, and their means are over the atoms. The mean bond length averages each kind of bond's median. The formation energy is from the elements' crystals, in the same build and at the same cutoff but on their own k-meshes, with no correction. The electrons' responses are plain r²SCAN's. ε∞ and the Born charges are by perturbation theory, on a shifted 2×2×2 mesh. The spectrum is the DFT code's, of independent electrons on a 2×2×2 mesh, with the empty bands raised by HSE06's shift. Tauc's line is fitted where α is 100,000 to 400,000 per cm. The index is at 1550 nm, from that spectrum alone. The index leaves out the defects' absorption, below the Tauc gap or under 0.25 eV in r²SCAN. From that cut up to the foot of the range of Tauc's fit, or to 0.2 eV above the cut if that is higher, ε₂ is capped by a curve of Tauc's form, (1 − cut/E)², which is scaled to meet the spectrum there, so that ε₂ falls to zero with no step. That shape is a choice. The index's standard error holds the cut and the cap still. A nearly gapless cell's index can be a fifth from the others'. In plain r²SCAN the mean gap of the cells is 1.12 eV at Γ, but 1.04 eV on the spectrum's mesh, so a gap at Γ can overstate a cell's band gap.", "check_against_measurements": "None of these values has been checked against measurements.", "density_g_per_cm3": {"mean": 4.745, "standard_error": 0.012, "cells": 4}, "youngs_modulus_gpa": null, "refractive_index": {"mean": 2.767, "standard_error": 0.017, "cells": 4}, "static_dielectric_constant": {"mean": 13.869, "standard_error": 0.386, "cells": 4}, "tauc_gap_ev": {"mean": 1.453, "standard_error": 0.055, "cells": 4}, "mean_coordination": {"mean": 2.605, "standard_error": 0.015, "cells": 4}, "mean_bond_length_angstrom": {"mean": 2.529, "standard_error": 0.003, "cells": 4}, "formation_energy_ev_per_atom": {"mean": -0.177, "standard_error": 0.003, "cells": 4}, "reuss_lower_bound_on_youngs_modulus_gpa": null, "neighbours": {"In": {"Se": {"number": 4.25, "median_distance_angstrom": 2.634}}, "Sb": {"Se": {"number": 3.15, "median_distance_angstrom": 2.617}}, "Se": {"In": {"number": 0.797, "median_distance_angstrom": 2.634}, "Sb": {"number": 0.197, "median_distance_angstrom": 2.617}, "Se": {"number": 1.269, "median_distance_angstrom": 2.37}}}, "spectrum": {"note": "Near and below the gap it includes the defect states that so fast a quench leaves. There one cell's transition can dominate, and so coarse a mesh can exaggerate it.", "photon_energy_ev": [0.5, 1.0, 1.5, 2.0, 2.5, 3.0, 3.5, 4.0, 4.5], "epsilon_2": [0.0, 0.0, 0.132, 2.094, 5.231, 7.49, 8.528, 8.768, 8.141]}, "each_cells_hse06_gap_between_levels_at_gamma_ev": [1.414, 1.641, 1.746, 1.687], "hse06_shift_of_the_spectrum_ev": 0.521, "each_cells_refractive_index": [2.789, 2.799, 2.755, 2.726], "notes_on_the_results": {"why_null": "Values of youngs_modulus_gpa and reuss_lower_bound_on_youngs_modulus_gpa that aren't known to be sound are left out.", "remarks": ["HSE06's highest filled and lowest empty levels at Γ may be a defect's.", "HSE06's shift is how much further apart it puts the six levels on each side of the gap, on average, than r²SCAN does.", "Tauc's line is fitted to the cells' mean r²SCAN spectrum of independent electrons, raised by HSE06's shift, where α is 100,000 to 400,000 cm⁻¹.", "The cells that have a spectrum have a mean density of 4.745 g/cm³.", "The index depends on the place and the shape of its cut. With a linear ramp from 0.2 eV below the cut to 0.2 eV above it, in place of the cap, it would be 2.768."]}, "run_times": ["melt and quench on a learned NEP in LAMMPS, and an anneal on PET-MAD-S 1.6, of which only 4 hot melts are used here, 6 runs (100 atoms): 869 to 1,574 s each on 4 vCPUs (AMD EPYC).", "r²SCAN+rVV10 dynamics in the DFT code, for one of a quench's four stages, 16 runs (100 atoms): 180 to 268 s each on one H100.", "r²SCAN+rVV10 relaxation, 4 runs (100 atoms): 74 to 189 s each on 8 vCPUs (AMD EPYC).", "r²SCAN optical spectrum and HSE06 levels in the DFT code, 4 runs (100 atoms): 141 to 160 s each on 16 vCPUs (AMD EPYC).", "r²SCAN+rVV10 elastic constants in the DFT code, with the ions' moves proposed by the learned potential PET-MAD-S 1.6, 4 runs (100 atoms): 175 to 257 s each on 16 vCPUs (AMD EPYC, Intel Xeon).", "r²SCAN response to a field in the DFT code, 4 runs (100 atoms): 21 to 22 s each on one H100.", "r²SCAN+rVV10 force constants in the DFT code, along moves proposed by the learned potential PET-MAD-S 1.6, 4 runs (100 atoms): 151 to 212 s each on 16 vCPUs (AMD EPYC)."]}